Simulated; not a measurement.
{"formula": "V2WO8", "space_group": "Cm", "property": "point defect", "of": {"defect": "Si on V's site", "site": ["V", "2a", 0.3792, 0, 0.2066]}, "method": {"name": "r²SCAN supercell at one k-point, searched from several starting structures in PBEsol, relaxed in VASP, given its energies by single points in our DFT code, corrected for its size, and set against HSE06's band edges", "program": "VASP 6.6.1 for the supercells' structures, with our DFT code for their energies, our DFT code for the band edges and the permittivity, and pydefect 0.10.1 for the correction", "known_error": "Twenty-four acceptors' levels were 0.26 eV from measured ones on average, and mostly too deep; formation energies were 0.5 eV off for Schottky and Frenkel pairs, nearly all in halides, and a like calculation of neutral oxygen vacancies was 0.8 eV off. All those tests but the oxygen vacancies' had VASP's energies for the supercells, and not our DFT code's. The cells weren't relaxed again in our DFT code, which would usually change the energies only slightly. A capture's relaxation and emission peak are more sensitive to that."}, "notes": ["The remaining notes are on the crystal's structure and ground state.", "The gap in r²SCAN is typically 20 to 30% too narrow, by our tests."], "caution": "Some of these results are doubtful; see the notes after them.", "values": {"host_band_gap_eV": 2.67, "stable_charges": null, "transition_levels": [{"charges": "+3/+2", "above_valence_band_eV": 0.24, "below_conduction_band_eV": 2.42}, {"charges": "+2/+1", "above_valence_band_eV": null, "below_conduction_band_eV": null}, {"charges": "+1/0", "above_valence_band_eV": null, "below_conduction_band_eV": null}, {"charges": "0/-1", "above_valence_band_eV": null, "below_conduction_band_eV": null}], "formation_energy_with_fermi_level_at_valence_band_top_eV": {"+3": -0.5, "+2": -0.26, "+1": null, "0": 2.92, "-1": 4.54}, "formation_energy_with_fermi_level_in_mid_gap_eV": null, "growth_for_these_energies": {"favours_the_defect": "most", "chemical_potentials_from_elements_at_0_K_eV": {"Si": -6.86, "V": -5.92}, "in_equilibrium_with": ["the phases into which the crystal would decompose, in its place", "O₂ gas at 1000 K and 1 bar", "solid V₂O₅ from our own calculations", "solid SiO₂ from the Materials Project"]}, "unpaired_electrons": {"+3": 0, "+2": 1, "+1": null, "0": 1, "-1": 0}, "capture_of_a_carrier": {"charge_before": -1, "captures": "hole", "zero_phonon_line_eV": 1.61, "relaxation_energy_eV": null, "mean_phonon_energy_meV": null, "huang_rhys_factor": null, "classical_barrier_to_nonradiative_capture_eV": null, "emission_peak_if_radiative_eV": null, "emission_width_at_300_K_eV": null}}, "structure": {"cell": {"a": 18.967, "b": 3.665, "c": 4.107, "beta": 90.12}, "sites": [["V", "2a", 0, 0, 0], ["V", "2a", 0.3792, 0, 0.2066], ["W", "2a", 0.1899, 0, 0.0252], ["O", "2a", 0.0007, 0, 0.6158], ["O", "2a", 0.0908, 0, 0.0978], ["O", "2a", 0.1898, 0, 0.6052], ["O", "2a", 0.2884, 0, 0.1023], ["O", "2a", 0.3777, 0, 0.5907], ["O", "2a", 0.4806, 0, 0.0955], ["O", "2a", 0.6894, 0, 0.1147], ["O", "2a", 0.8981, 0, 0.112]], "relaxed_in": "r²SCAN", "starting_structure": "a calculated one from the Alexandria database"}, "ground_state": {"method": "r²SCAN", "program": "our DFT code", "energy_above_hull_meV_per_atom": 25, "magnetic_order": "none"}, "notes_on_the_results": {"notes": ["Charges from +3 to −1 were calculated, in a supercell of 99 atoms whose images lie 11.0 Å apart. There, at one mean-value k-point, away from Γ, VASP relaxed 19 defect structures with PBEsol, and then, with r²SCAN, the best at each charge that the defect held. A relaxation stops, often at its first step in the second functional, once it is predicted to gain under 4 meV more in the first or 8 meV in the second, and that gain is counted. One that runs out of steps may have up to 50 meV left. The size correction (after Kumagai and Oba) uses a static permittivity of 6 to 127 by axis. Of two sites it is on the one that is lowest at a charge of −1, by 0.00 eV in PBEsol. Its other charges were started only there, and on another site its levels may differ.", "Aligned by the mean electrostatic potential, HSE06's valence-band top lies 0.68 eV below r²SCAN's, and its conduction-band bottom 0.43 eV above r²SCAN's, whose gap is 1.55 eV with the supercell's settings. These values leave out spin–orbit coupling, which hardly changes the ground state's gap. Unless it is said below, a deep level stays put while those edges move, so its depth changes by that edge's shift.", "The formation energies and levels are from single points in our DFT code with r²SCAN, at the same k-point, on the structures that VASP relaxed: the perfect cell's and the defect's at charges of +3, +2, +1, 0 and −1. The elements' energies are our DFT code's too, as the chemical potentials are. The structures, the spins, the orbitals that decide which states count and the relaxation that follows a capture are VASP's. So are r²SCAN's own gap and band edges above, and the energy by which the perfect crystal traps a carrier, which therefore compares only roughly with the energies here.", "At a charge of −1, it has 5 O at 1.60 to 1.85 Å, where V had 4 O at 1.58 to 1.91 Å. At a charge of 0, with one unpaired electron and 73% of the atoms' spin on one O, it has 5 O at 1.66 to 1.78 Å, where V had 4 O at 1.58 to 1.91 Å. At a charge of +2, with one unpaired electron and 86% of the atoms' spin on two O, it has 6 O at 1.68 to 1.88 Å, where V had 4 O at 1.58 to 1.91 Å, and lies 0.8 Å off the site, and one O atom has moved 1.1 Å off its site, and two O have formed a bond of 1.37 Å. At a charge of +3, it has 6 O at 1.68 to 1.82 Å, where V had 4 O at 1.58 to 1.91 Å, and lies 0.8 Å off the site, and one O atom has moved 1.1 Å off its site, and two O have formed a bond of 1.39 Å.", "These energies put the crystal 25 meV per atom above its competing phases of other formulas, which is within the functional's error, so it is taken as level with them, which narrows the chemical potentials' range or fixes them.", "At a charge of −1 the defect can capture a hole from the valence-band top, which frees 1.61 eV. The energy that the atoms then give to phonons is uncertain, since before they move the captured carrier may lie partly in a band, so it isn't given, and nor is what follows from it. Any error in HSE06's gap passes into these energies. The hole is taken from its band's edge, though by this method it first traps itself in this crystal, by 0.37 eV, which would lower the zero-phonon line by as much.", "That near the valence-band top, and at so high a charge, (+3/+2) may not lie in the gap at all, given the error of the correction for the cell's size.", "The closed shell at a charge of +1 came out unstable beside a stable open one, from whose structure it wasn't started. So a lower form or spin of it may have been missed, and its energy and levels aren't settled. That charge may be the lowest in mid-gap, so the energy there isn't settled.", "O₂ is taken as no richer than at 1000 K and 1 bar, and all else is at 0 K. With the Fermi level near enough to the valence-band top its energy is below zero, so it would form until it had pushed the Fermi level back.", "The level (+3/+2) lies inside r²SCAN's own valence band, and would leave the gap if it moved with that edge to HSE06's. By this method, the last hole at a charge of +3 is bound hardly more deeply, if at all, than one that traps itself in the perfect crystal, which gains 0.37 eV with its self-interaction avoided. So it may belong or pass to the host, and that charge may not be stable. Its structure at a charge of +1 isn't described here, and may differ by bonds that are broken or made. This Si has no valence electron left to give once the defect's charge is −1, so at +3 the further holes are on the host's atoms. Only the nearest neighbours are listed, so longer bonds may be left out. In such a compound of V and W, HSE06's gap may be too wide as well as too narrow, and the levels' depths err with it. The edges' error also passes into the formation energies of charged states, and of those with a shallow or localised carrier.", "With two or more holes, this defect may have a lower structure than the search found, since two O atoms can then bond, and not every pair was tried. So the values that this is likeliest to change aren't given, and the others are for the structures that were found."]}, "run_times": {"this_property": ["Our DFT code, r²SCAN single point (11 atoms, 60 k-points): 7 s on 4 vCPUs (AMD EPYC).", "Our DFT code, HSE06 single point with band energies (11 atoms, 64 k-points, bands at 5 k-points): 89 s on 16 vCPUs (AMD EPYC).", "Our DFT code, r²SCAN single point with band energies (11 atoms, 189 k-points, bands at 4 k-points): 16 s on 4 vCPUs (AMD EPYC).", "Our DFT code, r²SCAN DFPT Γ-point phonons, permittivity and Born charges with their ground state (11 atoms, 100 k-points, further k-points of its own for the field's response): 35 s on 16 vCPUs (AMD EPYC).", "Our DFT code, r²SCAN DFPT Γ-point phonons with their ground state (11 atoms, 432 k-points): 59 s on 16 vCPUs (AMD EPYC).", "pydefect, finite-size charge corrections, 22 runs: 2 to 5 s each on 4 vCPUs, summing to 63 s.", "Our DFT code, r²SCAN single point, 6 runs (99 atoms, 1 k-point): from 52 s (charged cell) to 2.5 min (spin-polarised, charged cell) on 4 vCPUs (Intel Xeon), summing to 8.0 min.", "Its runs, timed or not, include those on the perfect crystal, and any on an element, but not those behind its hull of competing phases."]}}